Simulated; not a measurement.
{"formula": "RbAgZnSe2", "space_group": "Cmme", "property": "electric field gradients and quadrupole couplings", "method": {"name": "r²SCAN+rVV10", "program": "dft", "known_error": "In our tests on 74 crystals, 83 quadrupole couplings of various elements lay typically 10% from the measured ones, and within 25% four times in five, though small ones can be far off."}, "notes": ["The gradients are for atoms at rest. Vzz is the tensor's principal value of largest size. A coupling is the size of eQVzz/h, for the isotope's tabulated quadrupole moment Q (Stone, IAEA, INDC(NDS)-0833, 2021).", "The remaining notes are on the crystal's structure and ground state.", "r²SCAN+rVV10 puts Cu's and Ag's filled d levels too high, so such a compound's gap is typically 0.6 to 1.1 eV too narrow, and can close."], "caution": "Some of these results are doubtful; see the notes after them.", "values": {"sites": {"Rb": {"Vzz_1e21_V_per_m2": 1.56, "asymmetry": 0.99, "isotope": "87Rb", "quadrupole_coupling_size_MHz": 5.04, "highest_NQR_line_MHz": 2.9}, "Ag": {"Vzz_1e21_V_per_m2": -20.6, "asymmetry": 0.38}, "Zn": {"Vzz_1e21_V_per_m2": 1.41, "asymmetry": 0.87, "Vzz_axis": "along c", "isotope": "67Zn", "quadrupole_coupling_size_MHz": 4.17, "highest_NQR_line_MHz": 1.13}, "Se": {"Vzz_1e21_V_per_m2": 6.25, "asymmetry": 0.71}}}, "structure": {"cell": {"a": 5.973, "b": 13.817, "c": 6.534}, "sites": [["Rb", "4g", 0, 0.25, 0.2438], ["Ag", "4c", 0, 0, 0], ["Zn", "4b", 0.25, 0, 0.5], ["Se", "8m", 0, 0.1093, 0.6998]], "relaxed_in": "r²SCAN+rVV10", "starting_structure": "a calculated one from the Alexandria database"}, "ground_state": {"method": "r²SCAN+rVV10", "program": "dft", "energy_above_hull_meV_per_atom": 28, "magnetic_order": "none"}, "notes_on_the_results": {"notes": ["Where the asymmetry is near 1, Vzz's sign and axis say little."]}, "run_times": {"this_property": ["r²SCAN+rVV10 single point with electric field gradients (10 atoms, 160 k-points): 41 s on 4 vCPUs (Intel Xeon)."]}}